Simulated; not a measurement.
{"material": "P6₃/mmc NbSe₂(0001) on Fm-3m NdTe(100)", "family": "joints between two conductors", "design": {"substrate": "NdTe", "film": "NbSe2", "fit": 1}, "method": "One abrupt interface between two stoichiometric slabs in vacuum, at 0 K, with the film strained to the substrate. Indices are on the axes of each space group's standard setting. Each crystal was relaxed beforehand in r²SCAN+rVV10 in VASP. The learned potential PET-MAD ranked its faces and endings, and with D3 chose the arrangement, and but for magnetic metals and some other magnets set the film's thinning and inner displacements and each slab's far face, which DFT holds as they are. r²SCAN+rVV10 in our DFT code (PAW, 480 eV, dipole correction) relaxed up to 6 Å on each side of the interface, and the same atoms of each slab alone, for up to three pairs of endings. The values are those of the pair with the highest work of separation less the cost of its two cuts, which is the potential's less what the bare slabs gain in DFT.", "check_against_measurements": {"summary": "The works were compared with published values for 30 pairs. The 6 pairs of solid elements, whose values rest on estimated surface energies, were 0.27 J/m² off (root mean square), but the 24 of a metal on a carbide, nitride or boride, mostly measured as liquid drops and then raised by 28% (the median by which the solid metals' calculated surface energies exceed their liquids' measured surface tensions), were 1.3 J/m² too high on average, and their differences hardly beat predicting none (1.15 against 1.26 J/m²). The work functions of 41 faces, nearly all of elements, were 0.31 eV off, and 0.11 eV too low on average. Works between other compounds, and the distance, are unchecked. About a fifth of the library was added after this comparison: most of its magnets, ordered alloys and semimetals, every crystal of over 24 atoms, and those with Pr, Nd or a noble gas.", "properties": {"work of separation": {"bar": "missed, with an error in a change of 1.18 J/m², against a bar of 0.45 and 1.44 for predicting no change", "least_change_taken_as_resolved": "1.45 J/m²"}, "contact potential": {"bar": "missed, with an error in a change of 0.41 eV, against a bar of 0.30 and 0.82 for predicting no change", "least_change_taken_as_resolved": "0.45 eV"}}}, "warnings": ["The 4f electrons of Nd are held in the core, as for a trivalent atom, by pslibrary's PAW files with an added f projector that was set by agreement with VASP.", "Nothing tests how far the two crystals would react in time, or whether this interface could be grown. Other faces, endings or oxygen contents can give very different values."], "caution": "Some of these results are doubtful; see the notes after them.", "substrate": {"formula": "NdTe", "space_group": "Fm-3m", "lattice_lengths_A": [6.339, 6.339, 6.339], "face": "(100)", "cells_in_the_ending": 1, "outer_planes_before_relaxing": "NdTe, NdTe at 3.2 Å", "on_the_relaxed_bare_face": "each element's outermost atom lies at a depth of 0.0 Å for Te and 0.6 Å for Nd", "bare_work_function_eV": 3.16}, "film": {"formula": "NbSe2", "space_group": "P6_3/mmc", "lattice_lengths_A": [3.467, 3.467, 12.687], "face": "(0001)", "cells_in_the_ending": 1, "outer_planes_before_relaxing": "Se, Nb at 1.7 Å", "on_the_relaxed_bare_face": "each element's outermost atom lies at a depth of 0.0 Å for Se and 1.7 Å for Nb", "note": "The lattice lengths are the unstrained crystal's, and the bare levels the strained film's.", "bare_work_function_eV": 5.81}, "fit": "15 cells of NbSe₂(0001) on 8 of NdTe(100), with [25-70] along [001], in 160.7 Å² and 154 atoms; the film is strained by +3.4% and −0.5% in the plane and −0.9% along its normal", "values": {"work_of_separation_J_per_m2": 1.59, "shortest_distance_across_A": 2.78, "contact_potential_eV": 2.66}, "standard_errors": {}, "definitions": {"work_of_separation_J_per_m2": "The energy to part the interface into two relaxed slabs, with the film still strained.", "shortest_distance_across_A": "The shortest distance between an atom of the substrate and one of the film.", "contact_potential_eV": "The film's work function less the substrate's, on the bare faces that join."}, "search": ["the learned potential PET-MAD, with D3's dispersion, relaxed 32 placings, and has a work of separation of 1.70 J/m² for this one", "NdTe ends, before relaxing and in one cell of its face, in NdTe, NdTe at 3.2 Å", "NbSe₂ ends, before relaxing and in one cell of its face, in Se, Nb at 1.7 Å", "the potential has no spin, and was given La in place of Nd"], "other_endings": [], "bonding": "shortest distance across 2.78 Å (Se–Nd, the film's atom first); contacts within 1.17 times their covalent radii and 0.7 Å of both atoms' shortest: Se–Nd 13.1 per nm² at 2.78–3.51 Å", "structure": {"cell_A": [[8.965, 8.965, 0.0], [-8.965, 8.965, 0.0], [0.0, 0.0, 35.84]], "symbols": "Nd Te Nd Te Nd Te Nd Te Nd Te Nd Te Nd Te Nd Te Nd Te Nd Te Nd Te Nd Te Nd Te Nd Te Nd Te Nd Te Nd Te Nd Te Nd Te Nd Te Nd Te Nd Te Nd Te Nd Te Nd Te Nd Te Nd Te Nd Te Nd Te Nd Te Nd Te Nd Te Se Nb Se Se Nb Se Se Nb Se Se Nb Se Se Nb Se Se Nb Se Se Nb Se Se Nb Se Se Nb Se Se Nb Se Se Nb Se Se Nb Se Se Nb Se Se Nb Se Se Nb Se Se Nb Se Se Nb Se Se Nb Se Se Nb Se Se Nb Se Se Nb Se Se Nb Se Se Nb Se Se Nb Se Se Nb Se Se Nb Se Se Nb Se Se Nb Se Se Nb Se Se Nb Se", "substrate_atoms": 64, "positions_from_the_learned_potential_A": [[-2.24, 6.72, 7.03], [-4.48, 4.48, 6.58], [4.48, 13.44, 9.95], [-2.24, 6.72, 10.13], [-2.24, 6.7, 13.26], [4.47, 13.45, 13.34], [-4.49, 4.49, 17.51], [-2.14, 6.54, 16.42], [-2.24, 11.21, 7.03], [-4.48, 8.96, 6.58], [-4.48, 8.96, 9.95], [-2.24, 11.2, 10.13], [-2.24, 11.18, 13.25], [-4.48, 8.93, 13.35], [-4.4, 8.61, 17.47], [-2.3, 11.0, 16.42], [-6.72, 11.21, 7.03], [-8.96, 8.96, 6.58], [0.0, 17.93, 9.95], [-6.72, 11.2, 10.13], [-6.71, 11.2, 13.27], [0.0, 0.02, 13.36], [-0.03, 0.13, 17.43], [-6.58, 11.11, 16.45], [2.25, 6.72, 7.03], [0.0, 4.48, 6.58], [0.0, 4.48, 9.95], [2.24, 6.72, 10.13], [2.25, 6.73, 13.27], [0.03, 4.48, 13.32], [0.23, 4.49, 17.61], [2.39, 6.83, 16.45], [2.25, 11.21, 7.03], [0.0, 8.96, 6.58], [0.0, 8.96, 9.95], [2.24, 11.2, 10.13], [2.22, 11.22, 13.31], [0.01, 8.95, 13.36], [-0.02, 8.84, 17.44], [2.09, 11.29, 16.5], [-6.72, 6.72, 7.03], [0.0, 13.45, 6.58], [0.0, 13.44, 9.95], [2.24, 15.68, 10.13], [2.22, 15.68, 13.31], [-0.03, 13.45, 13.34], [-0.4, 13.46, 17.58], [2.08, 15.61, 16.49], [-2.24, 15.69, 7.03], [-4.48, 13.45, 6.58], [-4.48, 13.44, 9.95], [-2.24, 15.68, 10.13], [6.72, 6.75, 13.25], [-4.46, 13.45, 13.39], [-4.4, 13.44, 16.9], [6.65, 6.93, 16.41], [-2.24, 2.24, 7.03], [4.49, 8.96, 6.58], [4.48, 8.96, 9.95], [6.72, 11.2, 10.13], [-2.24, 2.26, 13.26], [4.48, 9.0, 13.35], [4.57, 9.33, 17.46], [-2.14, 2.44, 16.42], [-5.88, 8.09, 29.26], [-6.85, 9.89, 27.61], [-5.88, 8.1, 25.98], [-7.9, 8.09, 23.09], [-6.96, 9.9, 21.47], [-7.84, 8.06, 19.84], [-2.89, 6.3, 29.26], [-3.87, 8.09, 27.61], [-2.89, 6.3, 25.98], [-4.83, 6.3, 23.04], [-3.92, 8.15, 21.42], [-4.89, 6.39, 19.73], [0.1, 4.51, 29.26], [-0.88, 6.3, 27.61], [0.1, 4.51, 25.98], [-1.94, 4.5, 22.99], [-1.04, 6.32, 21.36], [-1.99, 4.5, 19.64], [0.1, 15.27, 29.26], [8.09, 8.09, 27.61], [0.1, 15.27, 25.98], [-1.9, 15.24, 23.1], [8.02, 8.04, 21.44], [-1.83, 15.16, 19.78], [3.09, 13.47, 29.26], [2.11, 15.27, 27.61], [3.09, 13.47, 25.98], [1.15, 13.46, 23.11], [2.11, 15.28, 21.49], [1.23, 13.47, 19.88], [6.08, 11.68, 29.26], [-3.87, 4.51, 27.61], [6.08, 11.68, 25.98], [4.14, 11.65, 23.04], [-3.92, 4.5, 21.36], [4.07, 11.57, 19.73], [0.1, 0.92, 29.26], [-0.88, 2.72, 27.61], [0.1, 0.92, 25.98], [7.04, 9.85, 23.03], [-1.04, 2.68, 21.36], [7.0, 9.74, 19.68], [-2.89, 13.47, 29.26], [5.1, 6.3, 27.61], [-2.89, 13.47, 25.98], [3.96, 4.5, 23.02], [5.09, 6.22, 21.45], [3.99, 4.5, 19.75], [0.1, 11.68, 29.26], [-0.88, 13.47, 27.61], [0.1, 11.68, 25.98], [-1.91, 11.68, 23.1], [-0.88, 13.46, 21.51], [-1.84, 11.77, 19.78], [3.09, 9.89, 29.26], [2.11, 11.68, 27.61], [3.09, 9.89, 25.98], [1.06, 9.87, 23.09], [2.11, 11.65, 21.49], [1.12, 9.91, 19.85], [6.08, 8.09, 29.26], [5.1, 9.89, 27.61], [6.08, 8.1, 25.98], [4.05, 8.03, 23.06], [5.05, 9.81, 21.42], [4.03, 7.96, 19.86], [-2.89, 9.89, 29.26], [-3.87, 11.68, 27.61], [-2.89, 9.89, 25.98], [-4.91, 9.93, 23.06], [-3.88, 11.75, 21.45], [-4.94, 10.01, 19.86], [0.1, 8.09, 29.26], [-0.88, 9.89, 27.61], [0.1, 8.1, 25.98], [-1.92, 8.1, 23.03], [-0.95, 9.92, 21.44], [-1.97, 8.22, 19.68], [3.09, 6.3, 29.26], [2.11, 8.09, 27.61], [3.09, 6.3, 25.98], [0.97, 6.26, 23.0], [2.0, 8.06, 21.47], [0.96, 6.4, 19.72], [-5.88, 11.68, 29.26], [2.11, 4.51, 27.61], [-5.88, 11.68, 25.98], [0.97, 2.74, 23.01], [1.93, 4.5, 21.35], [0.96, 2.6, 19.72]], "relaxed_positions_A": [[-2.24, 6.72, 7.03], [-4.48, 4.48, 6.58], [4.48, 13.44, 9.95], [-2.24, 6.72, 10.13], [-2.23, 6.7, 13.21], [4.47, 13.45, 13.28], [-4.43, 4.49, 17.52], [-2.12, 6.54, 16.34], [-2.24, 11.21, 7.03], [-4.48, 8.96, 6.58], [-4.48, 8.96, 9.95], [-2.24, 11.2, 10.13], [-2.25, 11.18, 13.22], [-4.49, 8.93, 13.29], [-4.36, 8.55, 17.48], [-2.34, 11.01, 16.35], [-6.72, 11.21, 7.03], [-8.96, 8.96, 6.58], [0.0, 17.93, 9.95], [-6.72, 11.2, 10.13], [-6.71, 11.19, 13.24], [-0.0, 0.01, 13.3], [-0.05, 0.08, 17.42], [-6.64, 11.07, 16.37], [2.25, 6.72, 7.03], [0.0, 4.48, 6.58], [0.0, 4.48, 9.95], [2.24, 6.72, 10.13], [2.25, 6.74, 13.24], [0.03, 4.48, 13.26], [0.23, 4.49, 17.62], [2.33, 6.86, 16.37], [2.25, 11.21, 7.03], [0.0, 8.96, 6.58], [0.0, 8.96, 9.95], [2.24, 11.2, 10.13], [2.22, 11.22, 13.28], [-0.0, 8.95, 13.29], [-0.04, 8.88, 17.42], [2.12, 11.29, 16.42], [-6.72, 6.72, 7.03], [0.0, 13.45, 6.58], [0.0, 13.44, 9.95], [2.24, 15.68, 10.13], [2.22, 15.68, 13.28], [-0.04, 13.45, 13.29], [-0.51, 13.45, 17.62], [2.12, 15.61, 16.42], [-2.24, 15.69, 7.03], [-4.48, 13.45, 6.58], [-4.48, 13.44, 9.95], [-2.24, 15.68, 10.13], [6.71, 6.75, 13.21], [-4.48, 13.45, 13.33], [-4.51, 13.45, 16.78], [6.62, 6.92, 16.35], [-2.24, 2.24, 7.03], [4.49, 8.96, 6.58], [4.48, 8.96, 9.95], [6.72, 11.2, 10.13], [-2.23, 2.26, 13.21], [4.48, 9.0, 13.29], [4.61, 9.4, 17.47], [-2.12, 2.44, 16.34], [-5.83, 8.1, 29.28], [-6.81, 9.9, 27.63], [-5.83, 8.1, 26.01], [-7.89, 8.1, 23.03], [-6.94, 9.9, 21.41], [-7.84, 8.06, 19.78], [-2.84, 6.31, 29.28], [-3.82, 8.1, 27.63], [-2.84, 6.31, 26.01], [-4.83, 6.31, 22.98], [-3.92, 8.15, 21.35], [-4.91, 6.38, 19.67], [0.15, 4.52, 29.28], [-0.83, 6.31, 27.63], [0.15, 4.52, 26.01], [-1.94, 4.5, 22.92], [-1.03, 6.31, 21.3], [-1.98, 4.5, 19.58], [0.15, 15.27, 29.28], [8.13, 8.1, 27.63], [0.15, 15.28, 26.01], [-1.9, 15.25, 23.04], [8.03, 8.05, 21.38], [-1.83, 15.17, 19.73], [3.14, 13.48, 29.28], [2.16, 15.28, 27.63], [3.14, 13.48, 26.01], [1.14, 13.46, 23.07], [2.1, 15.28, 21.44], [1.21, 13.46, 19.82], [6.12, 11.69, 29.28], [-3.82, 4.52, 27.63], [6.12, 11.69, 26.01], [4.14, 11.65, 22.98], [-3.93, 4.5, 21.31], [4.05, 11.57, 19.67], [0.15, 0.93, 29.28], [-0.83, 2.72, 27.63], [0.15, 0.93, 26.01], [7.04, 9.87, 22.97], [-1.02, 2.68, 21.3], [7.02, 9.76, 19.61], [-2.84, 13.48, 29.28], [5.15, 6.31, 27.63], [-2.84, 13.48, 26.01], [3.99, 4.5, 22.94], [5.09, 6.24, 21.38], [4.07, 4.5, 19.65], [0.15, 11.69, 29.28], [-0.83, 13.48, 27.63], [0.15, 11.69, 26.01], [-1.9, 11.67, 23.04], [-0.87, 13.46, 21.45], [-1.83, 11.75, 19.73], [3.14, 9.9, 29.28], [2.16, 11.69, 27.63], [3.14, 9.9, 26.01], [1.07, 9.86, 23.03], [2.1, 11.65, 21.44], [1.12, 9.91, 19.78], [6.12, 8.1, 29.28], [5.15, 9.9, 27.63], [6.12, 8.1, 26.01], [4.06, 8.03, 23.0], [5.05, 9.81, 21.35], [4.03, 7.96, 19.77], [-2.84, 9.9, 29.28], [-3.82, 11.69, 27.63], [-2.84, 9.9, 26.01], [-4.9, 9.92, 23.0], [-3.88, 11.71, 21.38], [-4.93, 10.0, 19.77], [0.15, 8.1, 29.28], [-0.83, 9.9, 27.63], [0.15, 8.1, 26.01], [-1.92, 8.09, 22.97], [-0.94, 9.91, 21.38], [-1.95, 8.2, 19.61], [3.14, 6.31, 29.28], [2.16, 8.1, 27.63], [3.14, 6.31, 26.01], [0.99, 6.25, 22.94], [2.02, 8.06, 21.41], [0.98, 6.38, 19.66], [-5.83, 11.69, 29.28], [2.16, 4.52, 27.63], [-5.83, 11.69, 26.01], [0.99, 2.75, 22.94], [1.97, 4.5, 21.27], [0.99, 2.61, 19.66]], "largest_force_eV_per_A": 0.054}, "notes_on_the_results": {"warnings": ["The joined cell has rearranged, moving an atom of Nd in NdTe by 1.3 Å, and another search could end elsewhere."]}, "run_times": ["structure search with the learned potential PET-MAD and D3 (154 atoms): 204 s on 16 vCPUs (AMD EPYC).", "r²SCAN+rVV10 relaxation of a slab in our DFT code, 3 runs (64 to 154 atoms): 73 to 732 s each on 16 vCPUs (Intel Xeon).", "r²SCAN+rVV10 single point of a slab in our DFT code (154 atoms): 573 s on 60 vCPUs (Intel Xeon).", "r²SCAN+rVV10 single point of a slab in our DFT code, 2 runs (64 to 90 atoms): 56 to 122 s each on 16 vCPUs (AMD EPYC, Intel Xeon)."]}